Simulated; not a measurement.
{"formula": "Y2SnSe4", "space_group": "Fd-3m", "property": "relaxed structure and formation energy", "method": {"name": "r²SCAN+rVV10", "program": "dft"}, "notes": ["A learned potential took the relaxation's first steps, and DFT finished it. No distortion of lower symmetry was looked for, except any that an order of spins or orbitals brings, so the crystal may be unstable against one.", "The values with spin–orbit coupling rest on a further run, with no atom moved. All the others leave it out.", "The hull is built from a list of measured and predicted phases of these elements, in the same method. Most of those were relaxed by a learned potential and then loosely by DFT, which in a few left the potential's cell as it was.", "In our tests the cohesive energies of 22 transition metals missed by 0.4 eV per atom on average, and a compound carries its elements' errors in proportion.", "The formation energy is relative to hcp Y (ferromagnetic in r²SCAN+rVV10, unlike the real metal; the moments lower that metal by about 40 meV per Y atom), grey Sn and trigonal Se.", "Our list of phases has no other structure of this formula, so none was compared.", "The gap in r²SCAN+rVV10 is typically 20 to 30% too narrow, by our tests."], "structure": {"origin_choice": 2, "cell": {"a": 11.976}, "sites": [["Y", "16c", 0, 0, 0], ["Sn", "8b", 0.375, 0.375, 0.375], ["Se", "32e", 0.2386, 0.2386, 0.2386]], "relaxed_in": "r²SCAN+rVV10", "before_relaxation": {"source": "a calculated one from the Open Quantum Materials Database", "space_group": "Fd-3m", "origin_choice": 2, "cell": {"a": 12.074}, "sites": [["Y", "16c", 0, 0, 0], ["Sn", "8b", 0.375, 0.375, 0.375], ["Se", "32e", 0.2385, 0.2385, 0.2385]]}}, "values": {"formation_energy_eV_per_atom": -1.618, "energy_above_hull_meV_per_atom": 84, "cohesive_energy_eV_per_atom": 4.9, "band_gap_eV": 1.37, "gap_is_direct": false, "least_direct_gap_eV": 1.43, "density_g_per_cm3": 4.74, "volume_Å3_per_atom": 30.67, "magnetic_order": "none", "formation_energy_with_spin_orbit_eV_per_atom": -1.614, "band_gap_with_spin_orbit_eV": 1.34, "least_direct_gap_with_spin_orbit_eV": 1.36, "dimensions_of_bonding": 3, "is_polar": false, "nearest_neighbours_Å": {"Sn–Se": 2.83, "Y–Se": 2.86}, "neighbours": {"Y": "6 Se at 2.86 Å [YSe₆ octahedron, angles 84 to 96°]", "Sn": "4 Se at 2.83 Å [SnSe₄ tetrahedron]", "Se": "1 Sn at 2.83 Å and 3 Y at 2.86 Å"}, "lowest_mixture_of_other_formulas": [{"formula": "Y2Se3", "space_group": "Fddd", "share_of_atoms": 0.714, "formation_energy_eV_per_atom": -2.192, "structure_is_from": "the Materials Project"}, {"formula": "SnSe", "space_group": "Pnma", "share_of_atoms": 0.286, "formation_energy_eV_per_atom": -0.478, "structure_is_from": "the Materials Project"}], "energy_above_that_mixture_meV_per_atom": 84}, "notes_on_the_results": {"notes": ["Through its 6 Se, Y shares edges with 6 Y, and corners with 6 Sn. Through its 4 Se, Sn shares corners with 12 Y.", "No moments survive from a start with parallel spins.", "The band gap is indirect, from W to Γ. The least direct gap lies at a point near k = (1, 0.24, 0.24). Here k is in the reciprocal axes of the conventional cell."], "on_the_method": {"known_error": "On compounds with a large volume per atom in our tests, it missed measured formation enthalpies by 0.06 eV per atom and volumes by 1.7% on average. Its competing phases and elements may have used any of our builds. Put on one zero, their energies agreed within 0.13 meV per atom in nine of ten, but about one magnetic run in fifty ended in another state."}}, "run_times": {"relaxation_and_ground_state": ["The learned potential PET-MAD, first guess at the structure, which DFT may not use (14 atoms): 12 s on 4 vCPUs (AMD EPYC).", "r²SCAN+rVV10 single point, 3 runs (14 atoms): from 8 s (16 k-points) to 10 s (5×5×5 k-mesh) on 4 vCPUs (Intel Xeon), summing to 28 s.", "r²SCAN+rVV10 relaxation (14 atoms, 3×3×3 k-mesh, 4 steps): 27 s on 4 vCPUs (Intel Xeon).", "r²SCAN+rVV10 single point with band energies, 4 runs (14 atoms, 3×3×3 k-mesh): from 10 s (bands at 10 k-points) to 13 s (bands at 14 k-points) on 4 vCPUs (AMD EPYC), summing to 47 s.", "r²SCAN+rVV10+SOC single point with band energies (14 atoms, 16 k-points, bands at 9 k-points): 9 s on 16 vCPUs (AMD EPYC).", "Together these used 10 vCPU-minutes."]}}